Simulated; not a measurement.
{"step": "CH3C(O)NCH2* + O* → CH3C(O)NCH* + OH*", "face": "Ir(111)", "about": "Part of a network of reactions for the thermal atomic layer deposition of Ir on itself. The slab was cut from the crystal at rev-vdW-DF2's lattice (a = 3.859 Å), and is 11.1 Å thick, with its lowest 67% of atoms held. In rev-vdW-DF2's tests of this slab with Cl, CO and an adatom, a finer k-mesh than the energies' moved an energy of adsorption by up to 0.02 eV (1.0%), a wider cell (where the site was the same) by 0.05 eV (2.3%), and more held layers by 0.06 eV (2.9%), where the percentages are of those energies' mean size.", "method": "Plane-wave PAW DFT in our DFT code. rev-vdW-DF2 made the structures and vibrations, from starts that learned potentials proposed, and r²SCAN+rVV10, optB88-vdW and RPBE are single points on those structures. optB88-vdW is close kin to rev-vdW-DF2, so their agreement shows little, and RPBE has no dispersion, so it binds large fragments too weakly. A star marks what is adsorbed. Each fragment is alone in its cell on a clean face, where a film that grows is crowded and rough. Energies are electronic, with no zero-point energy unless they say so. The slab is Ir96, with its lowest 64 atoms held, in a cell of 1.03 nm² by 30 Å, with a dipole correction. Its k-mesh is 2×2 shifted for structures and 3×3 shifted for energies, which are extrapolated from a Gaussian smearing of 0.2 eV. Each energy had a search for lower electronic states. rev-vdW-DF2's also tested for a magnet, and the other methods have spin only where it found one. Wavenumbers are with the slab held still, so by the reduced mass the stretch of a bond to one of its atoms is too low, by up to about half where that atom is much the lighter. Reactants and products are each at their lowest found, and apart, from runs that aren't among those timed here. Atoms count as bonded within 1.22 times the sum of their covalent radii plus 0.1 Å, and hollows of different stacking aren't told apart.", "search": "The learned potential PET-MAD began 18 scans and 40 guesses with the bonds half made, and refined the lowest, which it also tried at 24 other places. Another learned potential climbed from 32 copies of the lowest tops. DFT tried 3 of the lowest paths, and a lower one may exist. Moves between sites and conformers are taken to be faster than the step. One calculator jumped between all these structures, which is the likely cause of any warning on its trajectory's energy.", "known_errors": ["Against 15 barriers of small molecules on Ru, Rh, Ir and NiAl, derived from measurements (three are those of functionals that match molecular beams, one of them RPBE), the mean absolute error was 0.41 eV (46% of the mean size) in rev-vdW-DF2, 0.50 (55%) in r²SCAN+rVV10, 0.35 (39%) in optB88-vdW and 0.16 (18%) in RPBE. On average rev-vdW-DF2 put the 7 from the gas 0.56 eV (77%) too low, the 5 splittings on the surface 0.29 eV (31%) too low and the 3 recombinations 0.28 eV (22%) too high. In rev-vdW-DF2, 29 differences between them of over 0.2 eV (0.87 on average) were 58% off, and 86% had the right sign. So rev-vdW-DF2 missed our pass mark (0.2 eV and 25%, with differences under 50% off and 85% right in sign). RPBE met it. Trends between faces are barely tested. No measured case had a halogen, a precursor or a large ligand, or was on Mo or a silicide.", "A random 162 steps were searched again on PET-MAD alone, about three times as hard and from another seed. In rev-vdW-DF2 its top was over 0.1 eV lower (about 14% of a typical barrier) in 24, and that much higher in 11. Only 10 of the lower ones were converged saddles that lead to the products, and those were at most 0.5 eV lower.", "As a test of the program alone, VASP made r²SCAN+rVV10 single points on the same structures for 1099 steps of smaller fragments without spin. Its barriers differed from our DFT code's by a mean 0.004 eV (0.6% of their mean size), and by at most 0.03."], "outcome": "The top is a saddle that was converged on DFT's forces, with a negative curvature along its mode. DFT relaxations from its two sides gave the structures before and after it. Those could stop at 0.05 eV/Å, so either may be a shelf and no true minimum.", "top_above_the_reactants_eV": {"rev-vdW-DF2": 1.41, "r²SCAN+rVV10": 1.53, "optB88-vdW": 1.43, "RPBE": 1.37, "range": "0.16 eV, 11% of their mean size (0.12 eV without RPBE)"}, "reaction_energy_eV": {"rev-vdW-DF2": 0.47, "r²SCAN+rVV10": 0.43, "optB88-vdW": 0.53, "RPBE": 0.45, "range": "0.10 eV, 21% of their mean size (0.10 eV without RPBE)", "signs": "agree"}, "rates": {"about": "By transition-state theory, at kT/h over the highest in free energy of the top and the two sides, with no tunnelling, diffusion or count of equivalent paths. Where two fragments meet, a constant is per site, and is to be multiplied by both coverages. The adsorbate's atoms vibrate harmonically on a rigid slab, with imaginary modes and those under 50 cm⁻¹ raised to that, which understates the entropy of what is loosely bound.", "°C": [200, 300, 400], "forward": {"rev-vdW-DF2_zero_point_change_to_the_top_eV": -0.17, "rev-vdW-DF2_prefactor_over_the_top_at_300_°C_per_s": "9.3e+12", "log10_rate_constant_per_s": {"rev-vdW-DF2": [-0.3, 2.0, 3.7], "r²SCAN+rVV10": [-1.6, 1.0, 2.8], "optB88-vdW": [-0.6, 1.9, 3.6], "RPBE": [0.1, 2.4, 4.0], "range": [1.7, 1.4, 1.2], "range_without_RPBE": [1.3, 1.0, 0.9]}}, "backward": {"rev-vdW-DF2_zero_point_change_to_the_top_eV": -0.13, "rev-vdW-DF2_prefactor_over_the_top_at_300_°C_per_s": "3.4e+12", "log10_rate_constant_per_s": {"rev-vdW-DF2": [3.9, 5.4, 6.5], "r²SCAN+rVV10": [2.2, 4.0, 5.3], "optB88-vdW": [4.3, 5.8, 6.8], "RPBE": [4.1, 5.6, 6.6], "range": [2.1, 1.8, 1.5], "range_without_RPBE": [2.1, 1.8, 1.5]}}}, "in_rev-vdW-DF2": {"apart": {"CH3C(O)NCH2*": "C to 1 Ir; N to 2 Ir; O to 1 Ir", "O*": "O to 3 Ir", "CH3C(O)NCH*": "C to 2 Ir; N to 2 Ir; O to 1 Ir", "OH*": "O to 2 Ir"}, "along_the_path": {"before": {"eV_against_the_top_on_the_structures_mesh": -1.18, "parting_C1–H2_Å": 1.1, "forming_H2–O11_Å": 2.68, "bonded": "C to 1 Ir; N to 1 Ir; O to 1 Ir; O to 3 Ir"}, "top": {"eV_against_the_top_on_the_structures_mesh": 0.0, "parting_C1–H2_Å": 1.4, "forming_H2–O11_Å": 1.24, "bonded": "C to 1 Ir; N to 1 Ir; O to 1 Ir; O to 2 Ir"}, "after": {"eV_against_the_top_on_the_structures_mesh": -0.77, "parting_C1–H2_Å": 2.74, "forming_H2–O11_Å": 0.98, "bonded": "C to 2 Ir; N to 1 Ir; O to 1 Ir; O to 2 Ir"}}, "at_the_top": {"bonds_to_the_slab_Å": {"C1–Ir(s)": [2.05], "N4–Ir(s)": [2.04], "O10–Ir(s)": [2.17], "O11–Ir(s)": [2.05, 2.1]}, "own_bonds_Å": {"C1–H2": 1.4, "C1–N4": 1.41, "N4–C5": 1.36, "C5–C6": 1.5, "C5–O10": 1.27, "H2–O11": 1.24}, "bader_charge_e": -1.0, "bader_charges_e": {"C1": 0.12, "N4": -1.07, "C5": 1.24, "C6": 0.02, "O10": -1.05, "O11": -0.83}, "work_function_eV": {"clean": 5.75, "with_it": 4.76}, "d_band_centre_of_the_bonded_atoms_when_clean_eV": -2.13, "largest_move_of_a_slab_atom_Å": 0.16, "wavenumbers_cm-1": "1556i 66 119 139 157 222 256 272 294 322 485 496 541 546 594 655 769 852 985 1004 1093 1169 1179 1280 1319 1343 1394 1427 1438 2944 2977 3023 3064", "structure_Å": "C1 0.00 0.00 2.00; H2 0.99 -0.99 2.00; H3 -0.73 -0.19 2.80; N4 0.45 1.33 1.91; C5 0.01 2.37 2.67; C6 -0.46 2.14 4.07; H7 -0.29 3.05 4.66; H8 0.05 1.29 4.54; H9 -1.54 1.94 4.06; O10 -0.04 3.56 2.21; O11 1.88 -1.78 1.65; Ir(s) -0.33 -0.62 0.07; Ir(s) 1.16 1.68 0.03; Ir(s) -0.21 4.01 0.10; Ir(s) 1.16 -3.01 0.11; Ir(s) 2.59 -0.72 0.03"}}, "run_times": ["a search for a fragment's poses with the learned potential PET-MAD (106 atoms): 1,190 s on 16 vCPUs (Intel Xeon).", "a search for a step's saddles with the learned potential PET-MAD (107 atoms): 571 s on 16 vCPUs (AMD EPYC).", "rev-vdW-DF2 search for a saddle and its ends in our DFT code, with the learned potential PET-MAD choosing the steps (107 atoms): 2,093 s on 16 vCPUs (Intel Xeon).", "rev-vdW-DF2 relaxation of a slab in our DFT code (96 atoms): 58 s on 16 vCPUs (AMD EPYC).", "rev-vdW-DF2 single point on a slab in our DFT code, with a search for lower electronic states, 3 runs (96 to 107 atoms): 37 to 595 s each on 16 vCPUs (AMD EPYC).", "r²SCAN+rVV10 single point on a slab in our DFT code, with a search for lower electronic states, 2 runs (96 to 107 atoms): 276 to 282 s each on 16 vCPUs (AMD EPYC).", "optB88-vdW single point on a slab in our DFT code, with a search for lower electronic states, 2 runs (96 to 107 atoms): 70 to 130 s each on 16 vCPUs (AMD EPYC).", "RPBE single point on a slab in our DFT code, with a search for lower electronic states, 2 runs (96 to 107 atoms): 52 to 169 s each on 16 vCPUs (AMD EPYC).", "searches for saddles and their ends with a learned potential, and not DFT (107 atoms): 15 s on one shared H100.", "rev-vdW-DF2 force constants of an adsorbate by finite differences in our DFT code, 2 runs (107 atoms): 794 to 1,113 s each on 16 vCPUs (AMD EPYC)."]}